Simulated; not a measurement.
{"formula": "CsPb2Br5", "space_group": "I4/mcm", "property": "relaxed structure and ground state", "method": {"name": "vdW-DF-cx", "program": "VASP 6.6.1", "in_general": "The crystal is relaxed with density functional theory in VASP, a plane-wave PAW code, using vdW-DF-cx, a nonlocal van der Waals functional, with spin. DFT starts from a learned potential's guess (PET-MAD or PET-OMat) where that lies near the starting structure, and from the starting structure too where the guess goes far. A few collinear magnetic orders are tried wherever a moment survives, and the relaxation keeps the starting symmetry unless such an order lowers it. All this is at 0 K, for perfectly ordered crystals, without zero-point energy, spin–orbit coupling or a Hubbard U. VASP gives the energies, forces and stresses, and our own optimiser moves the atoms and the cell, with the stress corrected for the finite cutoff.", "caveats": ["Spin–orbit coupling, which is left out, may narrow this gap. In our tests on 186 insulators with lead, pooled over methods from PBE and r²SCAN to hybrids and G₀W₀, it took 0.3 eV off the gap in the median, and up to 1.4."]}, "structure": {"cell": {"a": 8.42, "c": 14.963}, "sites": [["Cs", "4a", 0, 0, 0.25], ["Pb", "8h", 0.163, 0.663, 0], ["Br", "4c", 0, 0, 0], ["Br", "16l", 0.1515, 0.6515, 0.3694]], "relaxed_in": "vdW-DF-cx", "starting_structure": "a calculated one from the Materials Project", "before_relaxation": {"space_group": "I4/mcm", "cell": {"a": 8.537, "c": 15.586}, "sites": [["Cs", "4a", 0, 0, 0.25], ["Pb", "8h", 0.1674, 0.6674, 0], ["Br", "4c", 0, 0, 0], ["Br", "16l", 0.1538, 0.6538, 0.3736]]}}, "values": {"volume_Å3_per_atom": 33.15, "density_g_per_cm3": 5.93, "formation_energy_eV_per_atom": -1.19, "band_gap_eV": 3.0, "least_direct_gap_eV": 3.23, "magnetic_order": "none"}, "notes_on_the_results": {"notes": ["Relaxed CsPb₂Br₅: space group I4/mcm, 16 atoms in the primitive cell, 33.15 Å³ per atom, 5.93 g/cm³", "Neighbours: Cs has 10 Br (8 at 3.66 and 2 at 3.74 Å). Pb has 8 Br (2 at 2.95, 2 at 3.15 and 4 at 3.29 Å). Br1 has 4 Pb at 3.15 Å and 2 Cs at 3.74 Å. Br2 has 3 Pb (1 at 2.95 and 2 at 3.29 Å) and 2 Cs at 3.66 Å. The shortest Pb–Pb distance is 3.88 Å.", "Formation energy: −1.190 eV per atom, from bcc Cs (space group Im-3m), fcc Pb (space group Fm-3m) and solid Br₂ (space group Cmce).", "Magnetism: no moments survive from a start with parallel spins.", "Band gap (vdW-DF-cx): 3.00 eV, indirect, from a point near k = (0.5, 0, 0.03) to the zone-boundary point k = (0, 0, 1). The least direct gap is 3.23 eV, at a point near k = (0.07, 0.07, 1). Spin–orbit coupling, which is left out, may narrow this gap. In our tests on 186 insulators with lead, pooled over methods from PBE and r²SCAN to hybrids and G₀W₀, it took 0.3 eV off the gap in the median, and up to 1.4. Here k is in the reciprocal axes of the conventional cell."]}, "run_times": {"this_calculation": ["The learned potential PET-MAD, first guess at the structure, which DFT may not use (16 atoms): 8 s on 4 vCPUs (AMD EPYC).", "VASP, vdW-DF-cx single point, 2 runs (16 atoms): 65 s (16 k-points, spin-polarised, light settings) and 73 s (36 k-points) on 32 vCPUs (Intel Xeon).", "The learned potential PET-OMat, finite-difference Hessian to precondition DFT's relaxation (16 atoms): 12 s on 4 vCPUs (Intel Xeon).", "VASP, vdW-DF-cx relaxation (16 atoms, 16 k-points, 5 steps): 3.3 min on 32 vCPUs (AMD EPYC).", "VASP, vdW-DF-cx single point with band energies (16 atoms, 16 k-points, bands at 69 k-points): 3.2 min on 32 vCPUs (Intel Xeon).", "Together these used 4.7 vCPU-hours."]}}